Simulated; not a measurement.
{"formula": "YZr3Zn8", "space_group": "P3m1", "property": "Bader charges", "method": {"name": "r²SCAN, with Bader's analysis of the density", "program": "our DFT code", "known_error": "In our tests on over 100 crystals, our DFT code's and VASP's mean charges of an element differed by 0.01 e in the median, and by about 0.3 e at most, in perchlorates, where our DFT code's match a calculation with all the electrons."}, "notes": ["Sites are numbered by element in the order of the structure's list, and are given only where an element's atoms differ by 0.05 e or more.", "A Bader charge is not an oxidation state: in a salt it's usually smaller, and in an alloy it also counts how the atoms share the space.", "Our own script averages the atoms' charges, and gives any maximum of the density on a bond between two like atoms of a non-metal or metalloid to those atoms.", "Electrons between the atoms, as in an electride, count as an atom's unless the density has a maximum there.", "The remaining notes are on the crystal's structure and ground state.", "r²SCAN can give a metal moments that are too large, or that the real one lacks, and can choose the wrong order."], "structure": {"cell": {"a": 5.293, "c": 8.502}, "sites": [["Y", "1a", 0, 0, 0], ["Zr", "1a", 0, 0, 0.3781], ["Zr", "1b", "1/3", "2/3", 0.4965], ["Zr", "1b", "1/3", "2/3", 0.8567], ["Zn", "1c", "2/3", "1/3", 0.4321], ["Zn", "1c", "2/3", "1/3", 0.9314], ["Zn", "3d", 0.4956, 0.5044, 0.1867], ["Zn", "3d", 0.8361, 0.1639, 0.6805]], "relaxed_in": "r²SCAN", "starting_structure": "a calculated one from the Alexandria database"}, "values": {"mean_charges_e": {"Y": 1.44, "Zr": 1.06, "Zn": -0.58}, "charges_of_unlike_sites_e": {"Zn1": -0.52, "Zn2": -0.63, "Zn3": -0.58, "Zn4": -0.57}, "mean_basin_volumes_Å3": {"Y": 15.8, "Zr": 17.6, "Zn": 17.2}}, "ground_state": {"method": "r²SCAN", "program": "our DFT code", "energy_above_hull_meV_per_atom": 57, "magnetic_order": "ferromagnetic"}, "run_times": {"this_property": ["Our DFT code, r²SCAN single point with Bader charges (12 atoms, 576 k-points, spin-polarised): 65 s on 16 vCPUs (AMD EPYC)."]}}